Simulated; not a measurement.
{"formula": "K2Li2TeSe", "space_group": "P4mm", "property": "spin–orbit splittings at the band edges", "method": {"name": "r²SCAN with spin–orbit coupling", "program": "dft", "known_error": "In our tests on 11 semiconductors with no atom heavier than tellurium, r²SCAN's split-off energies were typically 5% under the measured ones (in Carrier and Wei, arXiv:cond-mat/0403409), while its gaps are usually too narrow, and its spin splittings have had only one test against measurement (Sakano et al., arXiv:1205.3005)."}, "notes": ["The bands, and so the gap, were made self-consistent with spin–orbit coupling, with no atom moved.", "The remaining notes are on the crystal's structure and ground state.", "The gap in r²SCAN+rVV10 is typically 20 to 30% too narrow, by our tests.", "With spin–orbit coupling a gap in r²SCAN+rVV10 is usually too narrow, so it needn't be nearer the real one than the gap without."], "structure": {"cell": {"a": 4.635, "c": 7.448}, "sites": [["K", "1a", 0, 0, 0], ["K", "1b", 0.5, 0.5, 0.32], ["Li", "2c", 0.5, 0, 0.6828], ["Te", "1a", 0, 0, 0.4715], ["Se", "1b", 0.5, 0.5, 0.866]], "relaxed_in": "r²SCAN+rVV10", "starting_structure": "a calculated one from the Open Quantum Materials Database"}, "values": {"r²SCAN_gap_without_the_coupling_eV": 3.07, "r²SCAN_gap_with_the_coupling_eV": 2.86, "valence_top_at": "Z", "conduction_bottom_at": "Γ", "valence_spin_splitting_meV": 0, "valence_spin_splitting_coefficient_α_eV_Å": "under 0.05", "conduction_spin_splitting_meV": 0, "conduction_spin_splitting_coefficient_α_eV_Å": "under 0.05"}, "ground_state": {"method": "r²SCAN+rVV10", "program": "dft", "energy_above_hull_meV_per_atom": 15, "magnetic_order": "none"}, "notes_on_the_results": {"notes": ["Without the coupling, neither edge is a threefold level that lies clear of the other bands, so no split-off energy is given.", "Spins at the valence edge: the band's two branches lie within 1 meV of each other. Near Z they have no splitting that is linear in k, or one with a coefficient under 0.05 eV Å.", "Spins at the conduction edge: the band's two branches lie within 1 meV of each other. Near Γ they have no splitting that is linear in k, or one with a coefficient under 0.05 eV Å. The fit gives about 0.012, which is too small to be resolved here."]}, "run_times": {"this_property": ["r²SCAN single point, 2 runs (6 atoms): 9 s (75 k-points) and 12 s (256 k-points) on 4 vCPUs (Intel Xeon).", "r²SCAN single point with band energies, 2 runs (6 atoms, 75 k-points): 8 s (bands at 11 k-points) and 13 s (bands at 63 k-points) on 4 vCPUs (Intel Xeon).", "r²SCAN+SOC single point with band energies (6 atoms, 75 k-points, with a search for the band edges over many further k-points): 16 s on 16 vCPUs (Intel Xeon).", "Together these used 7.1 vCPU-minutes."]}}